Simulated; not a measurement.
{"formula": "Mg6Pd2Au", "space_group": "P-3m1", "property": "relaxed structure and formation energy", "method": {"name": "r²SCAN", "program": "dft", "known_error": "On alloys and other crystals with few anions or none in our tests, it missed measured formation enthalpies by 0.05 eV per atom and volumes by 1.5% on average. Its competing phases and elements may have used any of our builds. Put on one zero, their energies agreed within 0.13 meV per atom in nine of ten, but about one magnetic run in fifty ended in another state."}, "notes": ["A learned potential took the relaxation's first steps, and DFT finished it. No distortion of lower symmetry was looked for, except any that an order of spins or orbitals brings, so the crystal may be unstable against one.", "The values with spin–orbit coupling rest on a further run, with no atom moved. All the others leave it out.", "The hull is built from a list of measured and predicted phases of these elements, in the same method. Most of those were relaxed by a learned potential and then loosely by DFT, which in a few left the potential's cell as it was.", "In our tests the cohesive energies of 22 transition metals missed by 0.4 eV per atom on average, and a compound carries its elements' errors in proportion.", "The states at the Fermi level are averaged over about 0.1 eV.", "A label such as Mg1 counts that element's sites, in the structure's order.", "The formation energy is relative to hcp Mg, fcc Pd (ferromagnetic in r²SCAN, unlike the real metal; the moments lower that metal by about 10 meV per Pd atom) and fcc Au.", "Our list of phases has no other structure of this formula, so none was compared."], "structure": {"cell": {"a": 4.625, "c": 8.754}, "sites": [["Mg", "2c", 0, 0, 0.3024], ["Mg", "2d", "1/3", "2/3", 0.0926], ["Mg", "2d", "1/3", "2/3", 0.4364], ["Pd", "2d", "1/3", "2/3", 0.7462], ["Au", "1a", 0, 0, 0]], "relaxed_in": "r²SCAN", "before_relaxation": {"source": "a calculated one from the Alexandria database", "space_group": "P-3m1", "cell": {"a": 4.665, "c": 8.765}, "sites": [["Mg", "2c", 0, 0, 0.3047], ["Mg", "2d", "1/3", "2/3", 0.0925], ["Mg", "2d", "1/3", "2/3", 0.4371], ["Pd", "2d", "1/3", "2/3", 0.7483], ["Au", "1a", 0, 0, 0]]}}, "values": {"formation_energy_eV_per_atom": -0.471, "energy_above_hull_meV_per_atom": 57, "cohesive_energy_eV_per_atom": 2.9, "band_gap_eV": 0.0, "states_at_fermi_level_per_eV_per_atom": 0.33, "unenhanced_sommerfeld_coefficient_mJ_per_K2_per_mol_of_atoms": 0.77, "density_g_per_cm3": 5.69, "volume_Å3_per_atom": 18.02, "magnetic_order": "none", "formation_energy_with_spin_orbit_eV_per_atom": -0.473, "band_gap_with_spin_orbit_eV": 0.0, "states_at_fermi_level_with_spin_orbit_per_eV_per_atom": 0.33, "dimensions_of_bonding": 3, "is_polar": false, "nearest_neighbours_Å": {"Mg–Au": 2.65, "Mg–Pd": 2.7}, "neighbours": {"Mg1": "1 Au at 2.65 Å, 3 Pd at 2.70 Å and 6 Mg (3 at 2.92 and 3 at 3.24 Å)", "Mg2": "3 Au at 2.79 Å, 7 Mg (1 at 3.01, 3 at 3.12 and 3 at 3.24 Å) and 4 Pd (3 at 3.02 and 1 at 3.03 Å)", "Mg3": "4 Pd (1 at 2.71 and 3 at 3.11 Å) and 7 Mg (3 at 2.89, 3 at 2.92 and 1 at 3.01 Å)", "Pd": "11 Mg at 2.70 to 3.11 Å", "Au": "8 Mg (2 at 2.65 and 6 at 2.79 Å) [cube]"}, "shortest_distances_of_other_pairs_Å": {"Pd–Au": 3.47}, "lowest_mixture_of_other_formulas": [{"formula": "Mg3Au", "space_group": "P6_3cm", "share_of_atoms": 0.444, "formation_energy_eV_per_atom": -0.434, "structure_is_from": "the Materials Project"}, {"formula": "Mg2Pd", "space_group": "Fd-3m", "share_of_atoms": 0.333, "formation_energy_eV_per_atom": -0.528, "structure_is_from": "the Materials Project"}, {"formula": "MgPd", "space_group": "Pm-3m", "share_of_atoms": 0.222, "formation_energy_eV_per_atom": -0.717, "structure_is_from": "the Materials Project"}], "energy_above_that_mixture_meV_per_atom": 57}, "notes_on_the_results": {"notes": ["No lower state came from starting with parallel or opposed spins."]}, "run_times": {"relaxation_and_ground_state": ["The learned potential PET-MAD, first guess at the structure, which DFT may not use (9 atoms): 12 s on 4 vCPUs (AMD EPYC).", "r²SCAN single point, 8 runs (9 atoms): from 8 s (256 k-points, light settings) to 25 s (243 k-points, spin-polarised, light settings) on 4 vCPUs (Intel Xeon), summing to 2.2 min.", "r²SCAN single point, 4 runs (18 atoms, 128 k-points, spin-polarised, light settings): 7 to 27 s each on 16 vCPUs, summing to 79 s.", "r²SCAN relaxation, 2 runs (9 atoms, 5 steps): 12 s (288 k-points) and 13 s (648 k-points) on 16 vCPUs (Intel Xeon).", "r²SCAN single point with band energies (9 atoms, 375 k-points, bands at 161 k-points): 11 s on 16 vCPUs (Intel Xeon).", "r²SCAN single point with density of states (9 atoms, 196 k-points, 1,568-point k-mesh for the density of states): 10 s on 16 vCPUs (Intel Xeon).", "r²SCAN+SOC single point with density of states (9 atoms, 196 k-points, 1,568-point k-mesh for the density of states): 31 s on 16 vCPUs (Intel Xeon).", "Together these used 51 vCPU-minutes."]}}